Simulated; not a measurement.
{"formula": "Au2B2SeS3", "space_group": "C2", "property": "spin–orbit splittings at the band edges", "method": {"name": "r²SCAN with spin–orbit coupling", "program": "dft", "known_error": "In our tests on 11 semiconductors with no atom heavier than tellurium, r²SCAN's split-off energies were typically 5% under the measured ones (in Carrier and Wei, arXiv:cond-mat/0403409), while its gaps are usually too narrow, and its spin splittings have had only one test against measurement (Sakano et al., arXiv:1205.3005)."}, "notes": ["The bands, and so the gap, were made self-consistent with spin–orbit coupling, with no atom moved.", "Coordinates of k are in the reciprocal axes of the conventional cell.", "The remaining notes are on the crystal's structure and ground state.", "The gap in r²SCAN is typically 20 to 30% too narrow, by our tests.", "With spin–orbit coupling a gap in r²SCAN is usually too narrow, so it needn't be nearer the real one than the gap without."], "caution": "The crystal's structure or ground state is in some doubt; see the notes after the results.", "values": {"r²SCAN_gap_without_the_coupling_eV": 1.7, "r²SCAN_gap_with_the_coupling_eV": 1.55, "valence_top_at": "near k = (0.75, 0, −0.33)", "conduction_bottom_at": "near k = (0.01, 0, 0.01)", "valence_spin_splitting_meV": 190, "conduction_spin_splitting_meV": 10, "conduction_spin_splitting_coefficient_α_eV_Å": 0.38}, "structure": {"cell": {"a": 10.581, "b": 5.369, "c": 5.576, "beta": 122.32}, "sites": [["Au", "4c", 0.1214, 0, 0.8038], ["B", "4c", 0.1324, 0.5211, 0.3888], ["Se", "2a", 0, 0.7155, 0], ["S", "2b", 0, 0.3689, 0.5], ["S", "4c", 0.2295, 0.2528, 0.3184]], "relaxed_in": "r²SCAN", "starting_structure": "a guess, made by putting other elements into a known structure and scaling its cell"}, "ground_state": {"method": "r²SCAN", "program": "dft", "energy_above_hull_meV_per_atom": 252, "magnetic_order": "none"}, "notes_on_the_results": {"notes": ["Without the coupling, neither edge is a threefold level that lies clear of the other bands, so no split-off energy is given.", "Spins at the valence edge: the band's two branches lie 192 meV apart. The edge lies 0.196 Å⁻¹ from the zone-boundary point k = (1, 0, −0.5), where time reversal makes them meet, and 235 meV higher than the band there. That is more than the splitting, so the edge has been moved by something else, and no linear coefficient describes it. Close to that point the band's branches part by 2αk, with α of 1.35 eV Å roughly along [1 0 −3], 0.15 along [0 1 0], and next to nothing at right angles to both, which doesn't count as the edge's.", "Spins at the conduction edge: the band's two branches lie 10 meV apart. The edge lies 0.017 Å⁻¹ from Γ, where time reversal makes them meet, and 1.7 meV lower than the band there. Near Γ they part by 2αk, with a linear coefficient α of 0.38 eV Å roughly along [1 0 3] and next to nothing across it. The spins keep mostly to one axis, roughly along [0 0 1]. Their component along it makes up 98% of their squared length, with each direction of k weighted by its splitting squared. Rashba's pattern makes up 18% of the spins' squared length, with the same weights.", "The remaining notes are on the crystal's structure and ground state.", "The crystal's relaxation moved far from the starting structure.", "Started from a learned potential's guess instead, DFT relaxes the crystal into another form, with space group C2 and 16.65 Å³ per atom, which is 5 meV per atom lower, and which the energy above the hull doesn't count."]}, "run_times": {"this_property": ["r²SCAN+SOC single point with band energies (8 atoms, 72 k-points, with a search for the band edges over many further k-points): 21 s on 16 vCPUs (AMD EPYC)."]}}